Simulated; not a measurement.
{"formula": "La4CoO8", "space_group": "C2/c", "property": "phonon spectrum", "method": {"name": "harmonic phonons by finite displacements in r²SCAN+U", "program": "Our DFT code for the forces and phonopy 4.13 for the interpolation, with our own scripts for the force constants and sums", "known_error": "In our tests of r²SCAN, 11 of 136 crystals with a measured structure had an imaginary mode, and in 7 crystals whose lowest mode was at 20i to 73i cm⁻¹, VASP's lay within 9 cm⁻¹ of it."}, "notes": ["The force constants are from frozen waves at 6 distinct wavevectors, on a superlattice that is at least 10 Å across.", "The LO–TO splitting is from Born charges and ε∞ found by perturbation theory in our DFT code with PBEsol+U, on the crystal as relaxed in PBEsol+U, with a U of 3.32 eV on Co, so the longitudinal modes and the highest frequency are less sure than the rest.", "The optical frequencies at Γ are without the shift of the longitudinal modes.", "The zone's boundary is listed only where a wave doubles the cell.", "The dispersion's lines are in the reciprocal axes of the conventional cell, and run from Γ up to the wave that doubles the primitive cell. A point with * is interpolated, which is least sure for the lowest branches, and can make a real mode imaginary. At ζ = 0 the longitudinal modes have their shift for that direction.", "A negative frequency is an imaginary one.", "Wavevectors q are in the reciprocal axes of the conventional cell.", "The remaining notes are on the crystal's structure and ground state.", "In our tests on oxides, the gap in r²SCAN with a U missed measured ones by 0.5 eV on average, and was about as often too wide as too narrow.", "r²SCAN+U can choose the wrong magnetic order, or give one to a crystal that really has none."], "caution": "Some of these results are doubtful; see the notes after them.", "structure": {"cell": {"a": 7.537, "b": 7.539, "c": 13.313, "beta": 106.32}, "sites": [["La", "8f", 0.1869, 0.1243, 0.1159], ["La", "8f", 0.1939, 0.3868, 0.617], ["Co", "4e", 0, 0.3729, 0.25], ["O", "4e", 0, 0.1311, 0.25], ["O", "4e", 0, 0.6143, 0.25], ["O", "8f", 0.0727, 0.3713, 0.4094], ["O", "8f", 0.1209, 0.102, 0.9386], ["O", "8f", 0.2437, 0.3719, 0.2541]], "relaxed_in": "r²SCAN+U (U = 2.3 eV on Co)", "starting_structure": "a calculated one from the Alexandria database"}, "values": {"has_imaginary_modes": true, "most_imaginary_frequency_cm-1": -25, "most_imaginary_at": "Γ", "highest_frequency_cm-1": 697, "optical_frequencies_at_gamma_cm-1": [-25, 13, 58, 59, 78, 79, 86, 88, 111, 115, 122, 128, 129, 139, 140, 143, 149, 151, 154, 158, 158, 174, 190, 190, 191, 194, 194, 194, 203, 203, 207, 221, 223, 226, 243, 252, 257, 259, 262, 276, 278, 310, 322, 322, 322, 328, 355, 356, 360, 367, 367, 370, 371, 393, 405, 409, 417, 427, 428, 428, 428, 430, 529, 529, 530, 547, 550, 550, 552, 642, 642, 643, 643, 666, 666], "highest_longitudinal_frequency_at_gamma_cm-1": 675, "frequencies_at_zone_boundary_cm-1": {"q = (0, 0, 1/2)": [-16, -16, 37, 37, 43, 43, 70, 70, 71, 71, 94, 94, 116, 116, 130, 130, 141, 141, 146, 146, 151, 151, 161, 161, 190, 190, 192, 192, 194, 194, 200, 200, 208, 208, 226, 226, 244, 244, 258, 258, 262, 262, 277, 277, 317, 317, 327, 327, 355, 355, 362, 362, 365, 365, 373, 373, 392, 392, 424, 424, 427, 427, 428, 428, 529, 529, 537, 537, 547, 547, 561, 561, 642, 642, 643, 643, 666, 666], "q = (1/2, 1/2, 0)": [-11, 68, 70, 80, 82, 86, 90, 92, 95, 100, 103, 108, 111, 118, 124, 131, 134, 137, 138, 144, 144, 165, 171, 178, 181, 182, 184, 188, 189, 190, 198, 213, 216, 225, 230, 243, 248, 251, 269, 271, 278, 287, 295, 304, 322, 325, 336, 346, 351, 355, 359, 360, 370, 372, 390, 395, 400, 406, 407, 408, 419, 421, 466, 475, 484, 502, 515, 522, 536, 545, 561, 561, 602, 602, 652, 652, 695, 697], "q = (1/2, 1/2, 1/2)": [-11, 67, 69, 81, 82, 84, 89, 94, 99, 100, 107, 111, 114, 115, 121, 122, 130, 134, 140, 149, 150, 162, 171, 181, 182, 183, 185, 188, 189, 190, 196, 210, 218, 224, 225, 248, 252, 256, 267, 274, 279, 281, 288, 298, 320, 327, 344, 346, 348, 359, 360, 367, 370, 377, 385, 392, 400, 405, 407, 408, 416, 418, 470, 474, 486, 501, 514, 520, 536, 547, 561, 561, 602, 602, 652, 652, 696, 697], "q = (1, 0, 0)": [19, 26, 30, 36, 99, 99, 100, 104, 106, 107, 108, 112, 115, 117, 126, 134, 140, 145, 147, 147, 153, 160, 179, 180, 184, 187, 198, 204, 207, 207, 213, 214, 214, 219, 236, 238, 264, 272, 274, 285, 301, 310, 311, 315, 342, 342, 348, 348, 351, 353, 362, 362, 381, 387, 391, 394, 401, 405, 442, 443, 457, 457, 460, 470, 475, 484, 497, 499, 500, 506, 594, 594, 638, 638, 650, 650, 652, 653], "q = (1, 0, 1/2)": [22, 22, 34, 34, 100, 100, 102, 102, 106, 106, 108, 108, 120, 120, 127, 127, 144, 144, 149, 149, 154, 154, 180, 180, 184, 184, 201, 201, 201, 201, 212, 212, 225, 225, 248, 248, 253, 253, 284, 284, 301, 301, 316, 316, 343, 343, 347, 347, 353, 353, 362, 362, 385, 385, 393, 393, 401, 401, 443, 443, 457, 457, 470, 470, 475, 475, 499, 499, 502, 502, 594, 594, 638, 638, 651, 651, 651, 651]}, "dispersion_cm-1": {"(ζ, 0, 0)": {"ζ = 0": [0, 0, 0, 13, 53, 58, 59, 79, 80, 86, 88, 111, 115, 122, 128, 129, 139, 141, 147, 149, 153, 154, 158, 158, 174, 190, 191, 191, 194, 194, 203, 203, 205, 221, 221, 223, 243, 250, 252, 257, 262, 276, 278, 282, 322, 322, 322, 323, 332, 355, 356, 360, 367, 367, 371, 371, 393, 405, 409, 417, 427, 427, 428, 430, 490, 529, 529, 535, 547, 551, 551, 552, 643, 643, 643, 666, 666, 672], "ζ = 1/2*": [43, 52, 58, 64, 67, 75, 91, 95, 99, 105, 108, 113, 117, 119, 120, 126, 132, 140, 142, 144, 151, 151, 164, 168, 187, 189, 190, 192, 198, 200, 207, 212, 214, 217, 234, 242, 255, 255, 260, 265, 279, 288, 290, 298, 330, 332, 333, 339, 341, 351, 359, 363, 372, 383, 386, 402, 405, 410, 414, 420, 430, 434, 435, 449, 491, 507, 515, 520, 532, 533, 554, 554, 639, 641, 647, 647, 675, 676], "ζ = 1": [19, 26, 30, 36, 99, 99, 100, 104, 106, 107, 108, 112, 115, 117, 126, 134, 140, 145, 147, 147, 153, 160, 179, 180, 184, 187, 198, 204, 207, 207, 213, 214, 214, 219, 236, 238, 264, 272, 274, 285, 301, 310, 311, 315, 342, 342, 348, 348, 351, 353, 362, 362, 381, 387, 391, 394, 401, 405, 442, 443, 457, 457, 460, 470, 475, 484, 497, 499, 500, 506, 594, 594, 638, 638, 650, 650, 652, 653]}, "(0, ζ, 0)": {"ζ = 0": [-25, 0, 0, 0, 58, 59, 63, 78, 82, 86, 88, 111, 115, 122, 128, 129, 139, 141, 143, 151, 154, 156, 158, 158, 174, 190, 190, 191, 194, 194, 201, 203, 207, 221, 223, 226, 243, 248, 252, 257, 259, 276, 278, 292, 310, 322, 322, 328, 333, 355, 355, 360, 367, 369, 370, 371, 393, 405, 409, 417, 427, 428, 428, 430, 493, 529, 529, 530, 547, 550, 552, 553, 642, 643, 643, 666, 666, 675], "ζ = 1/2*": [47, 57, 61, 62, 70, 78, 93, 97, 100, 108, 113, 114, 114, 118, 121, 128, 128, 136, 140, 148, 153, 160, 164, 165, 187, 187, 196, 197, 203, 203, 208, 211, 215, 216, 225, 238, 254, 259, 268, 272, 272, 275, 291, 307, 326, 332, 337, 337, 341, 354, 358, 364, 376, 379, 383, 395, 407, 415, 417, 422, 427, 433, 437, 450, 495, 507, 515, 517, 531, 536, 553, 555, 640, 645, 646, 647, 675, 677], "ζ = 1": [19, 26, 30, 36, 99, 99, 100, 104, 106, 107, 108, 112, 115, 117, 126, 134, 140, 145, 147, 147, 153, 160, 179, 180, 184, 187, 198, 204, 207, 207, 213, 214, 214, 219, 236, 238, 264, 272, 274, 285, 301, 310, 311, 315, 342, 342, 348, 348, 351, 353, 362, 362, 381, 387, 391, 394, 401, 405, 442, 443, 457, 457, 460, 470, 475, 484, 497, 499, 500, 506, 594, 594, 638, 638, 650, 650, 652, 653]}, "(0, 0, ζ)": {"ζ = 0": [-25, 0, 0, 0, 13, 58, 59, 78, 79, 86, 88, 111, 115, 122, 128, 129, 139, 141, 143, 149, 151, 154, 158, 165, 174, 190, 191, 193, 194, 194, 195, 203, 203, 221, 223, 225, 243, 252, 255, 257, 261, 262, 276, 278, 321, 322, 322, 322, 351, 355, 355, 360, 367, 367, 370, 371, 393, 405, 417, 427, 427, 427, 428, 430, 528, 529, 529, 533, 547, 551, 552, 555, 642, 643, 643, 643, 666, 666], "ζ = 1/4*": [-23, 5, 20, 21, 37, 54, 55, 73, 74, 88, 91, 102, 112, 121, 129, 129, 140, 141, 144, 149, 151, 152, 157, 164, 185, 191, 191, 192, 193, 194, 194, 203, 204, 217, 224, 226, 243, 249, 257, 257, 261, 263, 276, 278, 318, 318, 325, 326, 354, 356, 356, 362, 365, 366, 371, 373, 390, 401, 419, 426, 427, 428, 428, 429, 529, 529, 531, 539, 541, 549, 556, 560, 642, 642, 643, 643, 666, 666], "ζ = 1/2": [-16, -16, 37, 37, 43, 43, 70, 70, 71, 71, 94, 94, 116, 116, 130, 130, 141, 141, 146, 146, 151, 151, 161, 161, 190, 190, 192, 192, 194, 194, 200, 200, 208, 208, 226, 226, 244, 244, 258, 258, 262, 262, 277, 277, 317, 317, 327, 327, 355, 355, 362, 362, 365, 365, 373, 373, 392, 392, 424, 424, 427, 427, 428, 428, 529, 529, 537, 537, 547, 547, 561, 561, 642, 642, 643, 643, 666, 666]}}, "density_of_states": {"bin_width_cm-1": 40, "percent_of_modes": [1, 6, 10, 11, 10, 8, 7, 4, 8, 8, 7, 2, 4, 5, 1, 2, 4, 1], "percent_imaginary": 0.2}, "mean_frequency_cm-1": null, "zero_point_energy_meV_per_atom": null, "vibrational_entropy_J_per_K_mol_atoms": null, "isochoric_heat_capacity_J_per_K_mol_atoms": null}, "ground_state": {"method": "r²SCAN+U", "program": "our DFT code", "energy_above_hull_meV_per_atom": 63, "magnetic_order": "ferromagnetic", "kind_of_order_is_decided_in_this_method": false}, "notes_on_the_results": {"notes": ["There are imaginary modes at 4 of the 6 wavevectors that were calculated. The lowest calculated mode is 25i cm⁻¹ at Γ. It has 69% of its kinetic energy on O and 31% on La. O moves furthest. So the crystal would distort at 0 K, unless zero-point motion prevents it. Heat can make such a structure stable, which harmonic phonons can't show.", "The sums over the modes don't count as values, since they need every mode to be real. With every imaginary mode, which is 0.2% of all, taken as a real one of the same size, the sums over the zone give a mean frequency of 297 cm⁻¹, a zero-point energy of 55.2 meV per atom, and at 298 K an entropy of 23.8 and a heat capacity of 20.5 J/(K·mol of atoms). The lowest gap in the spectrum runs from 594 to 602 cm⁻¹.", "The forces are those of its calculated ferromagnetic order at 0 K.", "The remaining notes are on the crystal's structure and ground state.", "The crystal's relaxation began in space group I4_1/amd with 26 atoms in the primitive cell, and didn't keep that symmetry.", "The magnetic order is undecided, since the lowest states are too close to rank with confidence.", "The gap depends on the order: in r²SCAN+U and on the same k-points, another state, with opposed spins and no net moment, has a gap that is 0.14 eV wider."]}, "run_times": {"this_property": ["Our DFT code, r²SCAN+U single point, 182 runs (spin-polarised): from 69 s (52 atoms, 32 k-points) to 11 min (104 atoms, 16 k-points) on 16 vCPUs, summing to 15 h.", "Our DFT code, PBEsol+U single point, 4 runs (spin-polarised): from 21 s (52 atoms, 12 k-points) to 79 s (52 atoms, 60 k-points) on 16 vCPUs (Intel Xeon), summing to 2.7 min.", "Our DFT code, PBEsol+U search for the lowest filling of the orbitals (52 atoms, 4 k-points, spin-polarised, light settings): 4.0 min on 16 vCPUs (Intel Xeon).", "Our DFT code, PBEsol+U relaxation (52 atoms, 12 k-points, spin-polarised, 6 steps): 72 s on 16 vCPUs (Intel Xeon).", "Our DFT code, PBEsol+U single point with band energies, 2 runs (26 atoms, 120 k-points, spin-polarised): 66 s (bands at 43 k-points) and 80 s (bands at 119 k-points) on 16 vCPUs (Intel Xeon).", "Our DFT code, PBEsol+U DFPT permittivity and Born charges with their ground state (26 atoms, 75 k-points, further k-points of its own for the field's response, spin-polarised): 2.3 min on 16 vCPUs (AMD EPYC).", "phonopy, phonon spectrum and thermal properties from given force constants (26 atoms): 7 s on 4 vCPUs (AMD EPYC).", "phonopy, phonon density of states from given force constants (26 atoms): 3 s on 4 vCPUs (AMD EPYC).", "phonopy, phonon dispersion from given force constants (26 atoms): 2 s on 4 vCPUs (AMD EPYC).", "Together these used 239 vCPU-hours."]}}